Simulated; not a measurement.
{"formula": "LuNiGe3", "space_group": "Cmmm", "property": "Seebeck coefficient against doping and temperature", "of": {"carriers": "electrons"}, "method": {"name": "Boltzmann equation at a constant relaxation time, on r²SCAN's bands with spin–orbit coupling", "program": "The DFT code and BoltzTraP2 26.3.1", "known_error": "In our tests on six undoped semimetals at 300 K, it had the wrong sign in four, and missed the measured coefficients by 9 to 177 μV/K. In later tests with the DFT code on ScAs and WSi₂, whose bands overlap by over 1 eV, it had the right signs, and missed their small coefficients by up to 7 μV/K. Our only test on a doped crystal whose bands overlap by over 0.1 eV in r²SCAN was Cu₃SbSe₄, which is really a semiconductor, and there it missed measured coefficients by up to 340 μV/K."}, "notes": ["Each mass is that of one parabolic band with as many electrons and the same conductivity or Seebeck coefficient. Those are of the electrons alone, and count the undoped crystal's own among them.", "The values without an axis are for grains of all orientations side by side.", "While one sign of carrier conducts, the coefficient depends on how the relaxation time changes with energy, and not on its length. The second set of values has scattering in proportion to the density of states, which in doped crystals missed measurements by more, nearly always falling short, and sometimes had the wrong sign. Among undoped semimetals it had the measured sign in CoSi, NbP, NbAs, TaAs and ScAs, but on r²SCAN's bands not in Fe₂VAl.", "Doping only moves the Fermi level in the static crystal's bands, which is crude at 10²¹ per cm³. Phonon drag and polarons are left out, and whether the crystal can be so doped or so heated isn't calculated."], "caution": "Some of these results are doubtful; see the notes after them.", "values": {"seebeck_coefficient_microvolt_per_K": null}, "structure": {"cell": {"a": 4.044, "b": 21.333, "c": 4.014}, "sites": [["Lu", "4i", 0, 0.1685, 0], ["Ni", "4j", 0, 0.3887, 0.5], ["Ge", "4i", 0, 0.4425, 0], ["Ge", "4j", 0, 0.0579, 0.5], ["Ge", "4j", 0, 0.2831, 0.5]], "relaxed_in": "r²SCAN", "starting_structure": "a calculated one from the Materials Project"}, "ground_state": {"method": "r²SCAN", "program": "dft", "energy_above_hull_meV_per_atom": 6, "magnetic_order": "none"}, "notes_on_the_results": {"notes": ["The interpolation puts a band edge 55 meV beyond every calculated level, which is more than our check allows. So the figures are only a guide, and aren't counted as this crystal's values.", "The undoped crystal's own electrons and holes change the coefficient by 10 μV/K or more up to 10²¹ per cm³ at 300 K, up to 10²¹ at 600 K and up to 10²¹ at 900 K, and the second set's often at heavier doping and lower temperature too. Those values, of which some even have their sign reversed, hang on the overlap, and on giving electrons and holes the same relaxation time.", "The bands have an overlap of 2.35 eV, against an overlap of 2.30 eV without spin–orbit coupling. A narrow gap or an overlap can change much with the method, and these results with it.", "Within 0.3 eV of their bottom, the conduction bands have minima at the zone-boundary point k = (0.5, 0.5, 0.5) (one valley). Here k is in the reciprocal axes of the conventional cell. Valleys with a barrier of under 15 meV between them count as one.", "BoltzTraP2 interpolated the bands from 824 k-points that symmetry leaves distinct, and misses further points in and around the overlap by about 11 meV.", "If the real crystal has a gap, even HSE06 may leave it too narrow or closed, since the structure was relaxed without one, which can move the bonds that set it.", "The undoped values hang on the overlap, and the coefficient above all on the assumption that electrons and holes have the same relaxation time.", "No doping that was calculated gives the coefficient the carriers' own sign, so they have no power factor."]}, "run_times": {"this_property": ["r²SCAN+SOC single point with band energies, 7 runs (10 atoms, 280 k-points): from 31 s (bands at 50 k-points) to 56 s (bands at 131 k-points) on 16 vCPUs (AMD EPYC), summing to 5.2 min.", "BoltzTraP2, band interpolation and Boltzmann transport (10 atoms, 16 bands, 824 irreducible k-points): 45 s on 4 vCPUs (AMD EPYC).", "BoltzTraP2, band interpolation and search for valleys (10 atoms, 16 bands, 824 irreducible k-points): 30 s on 4 vCPUs (AMD EPYC).", "Together these used 88 vCPU-minutes."]}}